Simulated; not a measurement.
{"formula": "ZnScCrO4", "space_group": "Imma", "property": "Bader charges", "method": {"name": "r²SCAN+U (U = 1 eV on Cr), with Bader's analysis of the density", "program": "our DFT code", "known_error": "In our tests on over 100 crystals, our DFT code's and VASP's mean charges of an element differed by 0.01 e in the median, and by about 0.3 e at most, in perchlorates, where our DFT code's match a calculation with all the electrons."}, "notes": ["A Bader charge is not an oxidation state: in a salt it's usually smaller, and in an alloy it also counts how the atoms share the space.", "Our own script averages the atoms' charges, and gives any maximum of the density on a bond between two like atoms of a non-metal or metalloid to those atoms.", "The remaining notes are on the crystal's structure and ground state.", "In our tests on oxides, the gap in r²SCAN with a U missed measured ones by 0.5 eV on average, and was about as often too wide as too narrow.", "r²SCAN+U can choose the wrong magnetic order, or give one to a crystal that really has none."], "values": {"mean_charges_e": {"Zn": 1.34, "Sc": 2.07, "Cr": 1.84, "O": -1.31}, "mean_basin_volumes_Å3": {"Zn": 11.0, "Sc": 8.0, "Cr": 7.8, "O": 12.7}}, "structure": {"cell": {"a": 5.943, "b": 6.125, "c": 8.505}, "sites": [["Zn", "4e", 0, 0.25, 0.6229], ["Sc", "4a", 0, 0, 0], ["Cr", "4c", 0.25, 0.25, 0.25], ["O", "8h", 0, 0.0257, 0.2467], ["O", "8i", 0.2356, 0.25, 0.0149]], "relaxed_in": "r²SCAN+U (U = 1 eV on Cr)", "starting_structure": "a calculated one from the Alexandria database"}, "ground_state": {"method": "r²SCAN+U", "program": "our DFT code", "energy_above_hull_meV_per_atom": 35, "magnetic_order": "antiferromagnetic"}, "run_times": {"this_property": ["Our DFT code, r²SCAN+U single point with Bader charges (28 atoms, 144 k-points, spin-polarised): 46 s on 16 vCPUs (AMD EPYC)."]}}